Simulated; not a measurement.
{"material": "amorphous La₀.₆Zn₀.₄O₁.₃ on GaN", "family": "amorphous insulators on GaN and silicon carbide", "design": {"channel": "GaN", "host": "La", "guest": "Zn", "share": 0.4, "nitrogen": 0}, "what": "one periodic stack of amorphous La₀.₆Zn₀.₄O₁.₃ and GaN(0001), with two interfaces", "formula": "Ga120La28Zn19H18N120O70", "method": "Quenched from the melt with the learned potential PET-MAD, and partly relaxed in r²SCAN with the channel's inner planes held. The barriers use this stack's line-up, HSE06 edges for the channel, and dielectric-dependent PBE0 edges for the vibrating glass. The channel is two mirrored halves, whose backs are capped with hydrogen and face each other across a gap.", "check_against_measurements": {"summary": "Barriers for holes were compared with 18 photoemission values from three groups, mostly of simple oxides on GaN. A change of insulator within one group's values was 0.63 eV off, against 1.03 eV for predicting no change, but among the metal oxides alone it was hardly better than predicting no change. Barriers for electrons failed the same check (1.6 eV off, no better than no change), and oxynitrides, the interface's own dipole and the other properties are unchecked.", "properties": {"barrier for holes": {"bar": "missed, with an error in a change of 0.63 eV, where 0.5 was allowed and predicting no change gives 1.03", "least_change_taken_as_resolved": "0.65 eV"}}, "failed": {"barrier for electrons": "an error in a change of 1.63 eV, against a bar of 0.50 and 1.60 for predicting no change"}}, "caveats": ["The hybrid's gaps of these glasses can miss those of real films by about 2 eV either way. Silica's is 9.9 eV against a measured 8.9 (Afanas'ev and Stesmans, 2000), and MgO's barriers on GaN are 2.3 eV for holes and 0.1 for electrons, against a measured 1.2 and 2.8 (Supardan and colleagues, 2019)."], "caution": "Some of these results are doubtful; see the notes after them.", "against_photoemission": "This very pair wasn't compared. In the check's La₂O₃ on GaN, the barrier for holes is 0.97 eV below one group's measured value. This design may miss by another amount.", "quench_ps": 13.8, "barriers_ev": {"electrons": 0.861, "holes": 0.532}, "r2scan_gap_at_one_k_point_ev": 1.9, "largest_force_left_ev_angstrom": 0.242, "structure_from_learned_potential": {"lattice_angstrom": [[9.567, 5.524, 0.0], [-9.567, 5.524, 0.0], [0.0, 0.0, 47.795]], "sites_fractional": [["Ga", 0.0026, 0.4966, 0.5859], ["Ga", 0.1672, 0.8297, 0.5869], ["Ga", 0.0023, 0.995, 0.5864], ["Ga", 0.1672, 0.3335, 0.5867], ["Ga", 0.3383, 0.6688, 0.5872], ["Ga", 0.3299, 0.163, 0.5882], ["Ga", 0.4994, 0.4938, 0.5888], ["Ga", 0.6675, 0.8317, 0.5783], ["Ga", 0.497, 0.9986, 0.5871], ["Ga", 0.6673, 0.3301, 0.5852], ["Ga", 0.8356, 0.6663, 0.5863], ["Ga", 0.8352, 0.1634, 0.5885], ["N", 0.1701, 0.664, 0.5734], ["N", 0.3324, 0.9992, 0.5736], ["N", 0.1658, 0.1654, 0.5737], ["N", 0.3366, 0.5005, 0.5742], ["N", 0.5015, 0.8346, 0.573], ["N", 0.4984, 0.3285, 0.5738], ["N", 0.6653, 0.6628, 0.5735], ["N", 0.836, 0.9987, 0.5735], ["N", 0.6681, 0.1616, 0.574], ["N", 0.8349, 0.4983, 0.5731], ["N", 0.0015, 0.8308, 0.5728], ["N", 0.9977, 0.3273, 0.5733], ["Ga", 0.1669, 0.6664, 0.5327], ["Ga", 0.3329, 0.0004, 0.5329], ["Ga", 0.1674, 0.167, 0.5329], ["Ga", 0.3339, 0.5001, 0.5331], ["Ga", 0.4978, 0.8335, 0.5316], ["Ga", 0.4991, 0.3323, 0.5329], ["Ga", 0.6662, 0.6634, 0.5318], ["Ga", 0.8362, 0.0026, 0.5318], ["Ga", 0.6671, 0.1658, 0.5329], ["Ga", 0.8339, 0.4997, 0.5324], ["Ga", 0.0007, 0.8331, 0.5324], ["Ga", 0.9998, 0.3325, 0.5326], ["N", 0.0, 0.5, 0.5193], ["N", 0.1667, 0.8333, 0.5193], ["N", 0.0, 0.0, 0.5193], ["N", 0.1667, 0.3333, 0.5193], ["N", 0.3333, 0.6667, 0.5193], ["N", 0.3333, 0.1667, 0.5193], ["N", 0.5, 0.5, 0.5193], ["N", 0.6667, 0.8333, 0.5193], ["N", 0.5, 0.0, 0.5193], ["N", 0.6667, 0.3333, 0.5193], ["N", 0.8333, 0.6667, 0.5193], ["N", 0.8333, 0.1667, 0.5193], ["Ga", 0.0, 0.5, 0.4784], ["Ga", 0.1667, 0.8333, 0.4784], ["Ga", 0.0, 0.0, 0.4784], ["Ga", 0.1667, 0.3333, 0.4784], ["Ga", 0.3333, 0.6667, 0.4784], ["Ga", 0.3333, 0.1667, 0.4784], ["Ga", 0.5, 0.5, 0.4784], ["Ga", 0.6667, 0.8333, 0.4784], ["Ga", 0.5, 0.0, 0.4784], ["Ga", 0.6667, 0.3333, 0.4784], ["Ga", 0.8333, 0.6667, 0.4784], ["Ga", 0.8333, 0.1667, 0.4784], ["N", 0.1667, 0.6667, 0.465], ["N", 0.3333, 1.0, 0.465], ["N", 0.1667, 0.1667, 0.465], ["N", 0.3333, 0.5, 0.465], ["N", 0.5, 0.8333, 0.465], ["N", 0.5, 0.3333, 0.465], ["N", 0.6667, 0.6667, 0.465], ["N", 0.8333, 1.0, 0.465], ["N", 0.6667, 0.1667, 0.465], ["N", 0.8333, 0.5, 0.465], ["N", 0.0, 0.8333, 0.465], ["N", 1.0, 0.3333, 0.465], ["Ga", 0.1667, 0.6667, 0.424], ["Ga", 0.3333, 1.0, 0.424], ["Ga", 0.1667, 0.1667, 0.424], ["Ga", 0.3333, 0.5, 0.424], ["Ga", 0.5, 0.8333, 0.424], ["Ga", 0.5, 0.3333, 0.424], ["Ga", 0.6667, 0.6667, 0.424], ["Ga", 0.8333, 1.0, 0.424], ["Ga", 0.6667, 0.1667, 0.424], ["Ga", 0.8333, 0.5, 0.424], ["Ga", 0.0, 0.8333, 0.424], ["Ga", 1.0, 0.3333, 0.424], ["N", 0.0, 0.5, 0.4106], ["N", 0.1667, 0.8333, 0.4106], ["N", 0.0, 0.0, 0.4106], ["N", 0.1667, 0.3333, 0.4106], ["N", 0.3333, 0.6667, 0.4106], ["N", 0.3333, 0.1667, 0.4106], ["N", 0.5, 0.5, 0.4106], ["N", 0.6667, 0.8333, 0.4106], ["N", 0.5, 0.0, 0.4106], ["N", 0.6667, 0.3333, 0.4106], ["N", 0.8333, 0.6667, 0.4106], ["N", 0.8333, 0.1667, 0.4106], ["Ga", 0.0, 0.5, 0.3697], ["Ga", 0.1667, 0.8333, 0.3697], ["Ga", 0.0, 0.0, 0.3697], ["Ga", 0.1667, 0.3333, 0.3697], ["Ga", 0.3333, 0.6667, 0.3697], ["Ga", 0.3333, 0.1667, 0.3697], ["Ga", 0.5, 0.5, 0.3697], ["Ga", 0.6667, 0.8333, 0.3697], ["Ga", 0.5, 0.0, 0.3697], ["Ga", 0.6667, 0.3333, 0.3697], ["Ga", 0.8333, 0.6667, 0.3697], ["Ga", 0.8333, 0.1667, 0.3697], ["N", 0.1667, 0.6667, 0.3563], ["N", 0.3333, 1.0, 0.3563], ["N", 0.1667, 0.1667, 0.3563], ["N", 0.3333, 0.5, 0.3563], ["N", 0.5, 0.8333, 0.3563], ["N", 0.5, 0.3333, 0.3563], ["N", 0.6667, 0.6667, 0.3563], ["N", 0.8333, 1.0, 0.3563], ["N", 0.6667, 0.1667, 0.3563], ["N", 0.8333, 0.5, 0.3563], ["N", 0.0, 0.8333, 0.3563], ["N", 1.0, 0.3333, 0.3563], ["H", 0.3333, 1.0, 0.3349], ["H", 0.1667, 0.1667, 0.3349], ["H", 0.3333, 0.5, 0.3349], ["H", 0.5, 0.8333, 0.3349], ["H", 0.6667, 0.6667, 0.3349], ["H", 0.6667, 0.1667, 0.3349], ["H", 0.8333, 0.5, 0.3349], ["H", 0.0, 0.8333, 0.3349], ["H", 1.0, 0.3333, 0.3349], ["Ga", 0.0011, 0.5113, 0.9981], ["Ga", 0.1726, 0.8364, 0.9992], ["Ga", 0.0015, 0.0025, 0.9966], ["Ga", 0.1675, 0.3382, 0.9992], ["Ga", 0.3372, 0.6707, 0.9991], ["Ga", 0.3345, 0.1719, 0.9999], ["Ga", 0.5025, 0.5028, 0.0007], ["Ga", 0.671, 0.8374, 0.0013], ["Ga", 0.5016, 0.0035, 0.9991], ["Ga", 0.6629, 0.3337, 0.0017], ["Ga", 0.8337, 0.6669, 0.0085], ["Ga", 0.8368, 0.1708, 0.9992], ["N", 0.1698, 0.6702, 0.0129], ["N", 0.3355, 0.0045, 0.013], ["N", 0.1646, 0.1687, 0.0123], ["N", 0.3346, 0.5028, 0.0131], ["N", 0.5024, 0.8364, 0.0133], ["N", 0.4982, 0.3358, 0.0145], ["N", 0.6679, 0.6692, 0.0147], ["N", 0.8403, 0.0062, 0.013], ["N", 0.6692, 0.1684, 0.0131], ["N", 0.8322, 0.4995, 0.0148], ["N", 0.0025, 0.8363, 0.0121], ["N", 0.0008, 0.3415, 0.0117], ["Ga", 0.1672, 0.6668, 0.0539], ["Ga", 0.3344, 0.0011, 0.054], ["Ga", 0.1664, 0.1671, 0.0536], ["Ga", 0.3329, 0.5003, 0.0541], ["Ga", 0.4997, 0.8337, 0.0541], ["Ga", 0.4993, 0.3333, 0.0548], ["Ga", 0.6647, 0.6667, 0.0558], ["Ga", 0.8353, 0.0016, 0.054], ["Ga", 0.667, 0.1659, 0.0541], ["Ga", 0.8336, 0.4978, 0.0556], ["Ga", 0.003, 0.8367, 0.0547], ["Ga", 0.0002, 0.3345, 0.0535], ["N", 0.0, 0.5, 0.0677], ["N", 0.1667, 0.8333, 0.0677], ["N", 0.0, 0.0, 0.0677], ["N", 0.1667, 0.3333, 0.0677], ["N", 0.3333, 0.6667, 0.0677], ["N", 0.3333, 0.1667, 0.0677], ["N", 0.5, 0.5, 0.0677], ["N", 0.6667, 0.8333, 0.0677], ["N", 0.5, 0.0, 0.0677], ["N", 0.6667, 0.3333, 0.0677], ["N", 0.8333, 0.6667, 0.0677], ["N", 0.8333, 0.1667, 0.0677], ["Ga", 0.0, 0.5, 0.1087], ["Ga", 0.1667, 0.8333, 0.1087], ["Ga", 0.0, 0.0, 0.1087], ["Ga", 0.1667, 0.3333, 0.1087], ["Ga", 0.3333, 0.6667, 0.1087], ["Ga", 0.3333, 0.1667, 0.1087], ["Ga", 0.5, 0.5, 0.1087], ["Ga", 0.6667, 0.8333, 0.1087], ["Ga", 0.5, 0.0, 0.1087], ["Ga", 0.6667, 0.3333, 0.1087], ["Ga", 0.8333, 0.6667, 0.1087], ["Ga", 0.8333, 0.1667, 0.1087], ["N", 0.1667, 0.6667, 0.1221], ["N", 0.3333, 1.0, 0.1221], ["N", 0.1667, 0.1667, 0.1221], ["N", 0.3333, 0.5, 0.1221], ["N", 0.5, 0.8333, 0.1221], ["N", 0.5, 0.3333, 0.1221], ["N", 0.6667, 0.6667, 0.1221], ["N", 0.8333, 1.0, 0.1221], ["N", 0.6667, 0.1667, 0.1221], ["N", 0.8333, 0.5, 0.1221], ["N", 0.0, 0.8333, 0.1221], ["N", 1.0, 0.3333, 0.1221], ["Ga", 0.1667, 0.6667, 0.163], ["Ga", 0.3333, 1.0, 0.163], ["Ga", 0.1667, 0.1667, 0.163], ["Ga", 0.3333, 0.5, 0.163], ["Ga", 0.5, 0.8333, 0.163], ["Ga", 0.5, 0.3333, 0.163], ["Ga", 0.6667, 0.6667, 0.163], ["Ga", 0.8333, 1.0, 0.163], ["Ga", 0.6667, 0.1667, 0.163], ["Ga", 0.8333, 0.5, 0.163], ["Ga", 0.0, 0.8333, 0.163], ["Ga", 1.0, 0.3333, 0.163], ["N", 0.0, 0.5, 0.1764], ["N", 0.1667, 0.8333, 0.1764], ["N", 0.0, 0.0, 0.1764], ["N", 0.1667, 0.3333, 0.1764], ["N", 0.3333, 0.6667, 0.1764], ["N", 0.3333, 0.1667, 0.1764], ["N", 0.5, 0.5, 0.1764], ["N", 0.6667, 0.8333, 0.1764], ["N", 0.5, 0.0, 0.1764], ["N", 0.6667, 0.3333, 0.1764], ["N", 0.8333, 0.6667, 0.1764], ["N", 0.8333, 0.1667, 0.1764], ["Ga", 0.0, 0.5, 0.2174], ["Ga", 0.1667, 0.8333, 0.2174], ["Ga", 0.0, 0.0, 0.2174], ["Ga", 0.1667, 0.3333, 0.2174], ["Ga", 0.3333, 0.6667, 0.2174], ["Ga", 0.3333, 0.1667, 0.2174], ["Ga", 0.5, 0.5, 0.2174], ["Ga", 0.6667, 0.8333, 0.2174], ["Ga", 0.5, 0.0, 0.2174], ["Ga", 0.6667, 0.3333, 0.2174], ["Ga", 0.8333, 0.6667, 0.2174], ["Ga", 0.8333, 0.1667, 0.2174], ["N", 0.1667, 0.6667, 0.2308], ["N", 0.3333, 1.0, 0.2308], ["N", 0.1667, 0.1667, 0.2308], ["N", 0.3333, 0.5, 0.2308], ["N", 0.5, 0.8333, 0.2308], ["N", 0.5, 0.3333, 0.2308], ["N", 0.6667, 0.6667, 0.2308], ["N", 0.8333, 1.0, 0.2308], ["N", 0.6667, 0.1667, 0.2308], ["N", 0.8333, 0.5, 0.2308], ["N", 0.0, 0.8333, 0.2308], ["N", 1.0, 0.3333, 0.2308], ["H", 0.3333, 1.0, 0.2521], ["H", 0.1667, 0.1667, 0.2521], ["H", 0.3333, 0.5, 0.2521], ["H", 0.5, 0.8333, 0.2521], ["H", 0.6667, 0.6667, 0.2521], ["H", 0.6667, 0.1667, 0.2521], ["H", 0.8333, 0.5, 0.2521], ["H", 0.0, 0.8333, 0.2521], ["H", 1.0, 0.3333, 0.2521], ["Zn", 0.1387, 0.7093, 0.7763], ["La", 0.8207, 0.3561, 0.9354], ["Zn", 0.0279, 0.4654, 0.8824], ["O", 0.5104, 0.7818, 0.6956], ["La", 0.9835, 0.7338, 0.9293], ["O", 0.1692, 0.3513, 0.9598], ["O", 0.3369, 0.1861, 0.9612], ["La", 0.4229, 0.1115, 0.8754], ["O", 0.1609, 0.3403, 0.6252], ["O", 0.0, 0.9882, 0.6249], ["O", 0.149, 0.1487, 0.7341], ["O", 0.2578, 0.8445, 0.6842], ["La", 0.8367, 0.6409, 0.7658], ["O", 0.2721, 0.824, 0.7478], ["Zn", 0.6744, 0.9957, 0.9481], ["O", 0.0034, 0.4827, 0.6246], ["O", 0.5156, 0.5206, 0.9625], ["La", 0.0707, 0.4564, 0.8155], ["Zn", 0.9801, 0.0548, 0.7121], ["O", 0.076, 0.0561, 0.8134], ["O", 0.8417, 0.17, 0.9592], ["O", 0.5802, 0.6461, 0.8527], ["La", 0.8252, 0.0248, 0.8028], ["Zn", 0.7597, 0.262, 0.8724], ["O", 0.6905, 0.1577, 0.7907], ["O", 0.7274, 0.6167, 0.7217], ["Zn", 0.1465, 0.171, 0.6394], ["La", 0.5137, 0.3905, 0.736], ["O", 0.5113, 0.4866, 0.6266], ["O", 0.4993, 0.7647, 0.7596], ["O", 0.5834, 0.8676, 0.814], ["La", 0.6477, 0.7121, 0.9256], ["Zn", 0.8378, 0.4985, 0.6355], ["O", 0.8629, 0.8198, 0.8966], ["O", 0.297, 0.4421, 0.8127], ["O", 0.8378, 0.6621, 0.6241], ["Zn", 0.1925, 0.5246, 0.6375], ["O", 0.9949, 0.3182, 0.7147], ["O", 0.8104, 0.9468, 0.7317], ["O", 0.374, 0.1607, 0.7754], ["O", 0.4888, 0.9933, 0.6257], ["La", 0.0389, 0.1873, 0.9286], ["O", 0.3443, 0.6715, 0.9603], ["O", 0.9969, 0.2583, 0.7862], ["O", 0.921, 0.2817, 0.8986], ["O", 0.8461, 0.0215, 0.849], ["O", 0.9134, 0.5498, 0.6734], ["La", 0.2211, 0.3418, 0.7034], ["La", 0.3553, 0.8355, 0.9291], ["O", 0.8222, 0.1347, 0.6279], ["La", 0.5708, 0.2592, 0.8119], ["O", 0.9819, 0.7744, 0.8456], ["O", 0.3354, 0.4379, 0.7453], ["La", 0.4701, 0.9341, 0.7809], ["La", 0.0108, 0.8052, 0.6574], ["Zn", 0.6543, 0.1361, 0.6405], ["O", 0.8753, 0.4389, 0.851], ["O", 0.6912, 0.2259, 0.6758], ["Zn", 0.86, 0.0019, 0.6489], ["La", 0.6088, 0.9016, 0.8634], ["O", 0.0663, 0.6397, 0.8989], ["La", 0.3001, 0.6953, 0.7133], ["La", 0.4939, 0.2992, 0.6559], ["O", 0.7166, 0.3664, 0.7297], ["La", 0.1919, 0.759, 0.8544], ["O", 0.6003, 0.0537, 0.7372], ["La", 0.7596, 0.5884, 0.8656], ["La", 0.5045, 0.3468, 0.9318], ["O", 0.3901, 0.8768, 0.8788], ["La", 0.2275, 0.9854, 0.7249], ["Zn", 0.3298, 0.8516, 0.6467], ["O", 0.0212, 0.0003, 0.9573], ["O", 0.1839, 0.8471, 0.9606], ["Zn", 0.7965, 0.7997, 0.7061], ["O", 0.3113, 0.1652, 0.6271], ["O", 0.7705, 0.823, 0.6663], ["O", 0.7414, 0.5456, 0.9141], ["O", 0.509, 0.9993, 0.9606], ["O", 0.1689, 0.8219, 0.6247], ["O", 0.0276, 0.1468, 0.6737], ["La", 0.0259, 0.9965, 0.8676], ["O", 0.6189, 0.474, 0.7824], ["O", 0.2002, 0.952, 0.906], ["Zn", 0.6164, 0.888, 0.7286], ["O", 0.701, 0.8461, 0.9639], ["O", 0.2311, 0.6975, 0.8088], ["O", 0.0739, 0.8467, 0.7783], ["O", 0.425, 0.5148, 0.9101], ["O", 0.1874, 0.5255, 0.8589], ["O", 0.9686, 0.5236, 0.7734], ["Zn", 0.8013, 0.5111, 0.7034], ["La", 0.53, 0.6553, 0.6591], ["O", 0.1868, 0.2126, 0.8891], ["O", 0.2065, 0.5151, 0.6775], ["Zn", 0.3392, 0.5078, 0.9463], ["O", 0.3345, 0.0129, 0.8304], ["O", 0.9724, 0.5479, 0.9616], ["O", 0.6785, 0.3231, 0.6239], ["O", 0.4624, 0.4507, 0.6858], ["O", 0.6205, 0.2444, 0.9041], ["O", 0.6516, 0.34, 0.9639], ["Zn", 0.9646, 0.848, 0.8111], ["La", 0.3512, 0.44, 0.864], ["O", 0.784, 0.7824, 0.7944], ["Zn", 0.2271, 0.013, 0.7996], ["La", 0.2078, 0.2605, 0.78], ["La", 0.9394, 0.3302, 0.6696], ["O", 0.5164, 0.3449, 0.8523], ["O", 0.6145, 0.1218, 0.8506], ["Zn", 0.2035, 0.0207, 0.944], ["Zn", 0.5818, 0.1599, 0.7091], ["La", 0.8424, 0.2736, 0.7518], ["O", 0.361, 0.689, 0.6262], ["La", 0.5262, 0.643, 0.7988], ["O", 0.6003, 0.8902, 0.9131], ["O", 0.0085, 0.8804, 0.704], ["O", 0.4221, 0.1883, 0.7039]]}, "structure_after_r2scan": {"lattice_angstrom": [[9.567, 5.524, 0.0], [-9.567, 5.524, 0.0], [0.0, 0.0, 47.795]], "sites_fractional": [["Ga", 0.0016, 0.4957, 0.5866], ["Ga", 0.1657, 0.8287, 0.5872], ["Ga", 0.0013, 0.9943, 0.5868], ["Ga", 0.1667, 0.3331, 0.587], ["Ga", 0.3364, 0.6666, 0.5882], ["Ga", 0.3284, 0.162, 0.5881], ["Ga", 0.4983, 0.4933, 0.5888], ["Ga", 0.6665, 0.8313, 0.5789], ["Ga", 0.4956, 0.9974, 0.5869], ["Ga", 0.6662, 0.33, 0.5853], ["Ga", 0.8347, 0.6663, 0.5868], ["Ga", 0.8346, 0.163, 0.5888], ["N", 0.1692, 0.6629, 0.5736], ["N", 0.3311, 0.9983, 0.5735], ["N", 0.1648, 0.1648, 0.5736], ["N", 0.3358, 0.5002, 0.5741], ["N", 0.4995, 0.8324, 0.5732], ["N", 0.4972, 0.3279, 0.5737], ["N", 0.6649, 0.6626, 0.5735], ["N", 0.8351, 0.9984, 0.5736], ["N", 0.6675, 0.1613, 0.574], ["N", 0.8345, 0.4984, 0.5733], ["N", 0.0004, 0.8302, 0.5729], ["N", 0.9971, 0.327, 0.5734], ["Ga", 0.1669, 0.6662, 0.533], ["Ga", 0.3325, 0.0003, 0.533], ["Ga", 0.1672, 0.167, 0.533], ["Ga", 0.3337, 0.5001, 0.5334], ["Ga", 0.4974, 0.8331, 0.5319], ["Ga", 0.4989, 0.3321, 0.5331], ["Ga", 0.6663, 0.6636, 0.5321], ["Ga", 0.836, 0.0026, 0.5321], ["Ga", 0.6672, 0.1659, 0.5331], ["Ga", 0.8341, 0.4999, 0.5327], ["Ga", 0.0005, 0.833, 0.5326], ["Ga", 0.9997, 0.3326, 0.5329], ["N", 0.0, 0.5, 0.5193], ["N", 0.1667, 0.8333, 0.5193], ["N", 0.0, 0.0, 0.5193], ["N", 0.1667, 0.3333, 0.5193], ["N", 0.3333, 0.6667, 0.5193], ["N", 0.3333, 0.1667, 0.5193], ["N", 0.5, 0.5, 0.5193], ["N", 0.6667, 0.8333, 0.5193], ["N", 0.5, 0.0, 0.5193], ["N", 0.6667, 0.3333, 0.5193], ["N", 0.8333, 0.6667, 0.5193], ["N", 0.8333, 0.1667, 0.5193], ["Ga", 0.0, 0.5, 0.4784], ["Ga", 0.1667, 0.8333, 0.4784], ["Ga", 0.0, 0.0, 0.4784], ["Ga", 0.1667, 0.3333, 0.4784], ["Ga", 0.3333, 0.6667, 0.4784], ["Ga", 0.3333, 0.1667, 0.4784], ["Ga", 0.5, 0.5, 0.4784], ["Ga", 0.6667, 0.8333, 0.4784], ["Ga", 0.5, 0.0, 0.4784], ["Ga", 0.6667, 0.3333, 0.4784], ["Ga", 0.8333, 0.6667, 0.4784], ["Ga", 0.8333, 0.1667, 0.4784], ["N", 0.1667, 0.6667, 0.465], ["N", 0.3333, 1.0, 0.465], ["N", 0.1667, 0.1667, 0.465], ["N", 0.3333, 0.5, 0.465], ["N", 0.5, 0.8333, 0.465], ["N", 0.5, 0.3333, 0.465], ["N", 0.6667, 0.6667, 0.465], ["N", 0.8333, 1.0, 0.465], ["N", 0.6667, 0.1667, 0.465], ["N", 0.8333, 0.5, 0.465], ["N", 0.0, 0.8333, 0.465], ["N", 1.0, 0.3333, 0.465], ["Ga", 0.1667, 0.6667, 0.424], ["Ga", 0.3333, 1.0, 0.424], ["Ga", 0.1667, 0.1667, 0.424], ["Ga", 0.3333, 0.5, 0.424], ["Ga", 0.5, 0.8333, 0.424], ["Ga", 0.5, 0.3333, 0.424], ["Ga", 0.6667, 0.6667, 0.424], ["Ga", 0.8333, 1.0, 0.424], ["Ga", 0.6667, 0.1667, 0.424], ["Ga", 0.8333, 0.5, 0.424], ["Ga", 0.0, 0.8333, 0.424], ["Ga", 1.0, 0.3333, 0.424], ["N", 0.0, 0.5, 0.4106], ["N", 0.1667, 0.8333, 0.4106], ["N", 0.0, 0.0, 0.4106], ["N", 0.1667, 0.3333, 0.4106], ["N", 0.3333, 0.6667, 0.4106], ["N", 0.3333, 0.1667, 0.4106], ["N", 0.5, 0.5, 0.4106], ["N", 0.6667, 0.8333, 0.4106], ["N", 0.5, 0.0, 0.4106], ["N", 0.6667, 0.3333, 0.4106], ["N", 0.8333, 0.6667, 0.4106], ["N", 0.8333, 0.1667, 0.4106], ["Ga", 0.0, 0.5, 0.3697], ["Ga", 0.1667, 0.8333, 0.3697], ["Ga", 0.0, 0.0, 0.3697], ["Ga", 0.1667, 0.3333, 0.3697], ["Ga", 0.3333, 0.6667, 0.3697], ["Ga", 0.3333, 0.1667, 0.3697], ["Ga", 0.5, 0.5, 0.3697], ["Ga", 0.6667, 0.8333, 0.3697], ["Ga", 0.5, 0.0, 0.3697], ["Ga", 0.6667, 0.3333, 0.3697], ["Ga", 0.8333, 0.6667, 0.3697], ["Ga", 0.8333, 0.1667, 0.3697], ["N", 0.1667, 0.6667, 0.3563], ["N", 0.3333, 1.0, 0.3563], ["N", 0.1667, 0.1667, 0.3563], ["N", 0.3333, 0.5, 0.3563], ["N", 0.5, 0.8333, 0.3563], ["N", 0.5, 0.3333, 0.3563], ["N", 0.6667, 0.6667, 0.3563], ["N", 0.8333, 1.0, 0.3563], ["N", 0.6667, 0.1667, 0.3563], ["N", 0.8333, 0.5, 0.3563], ["N", 0.0, 0.8333, 0.3563], ["N", 1.0, 0.3333, 0.3563], ["H", 0.3333, 1.0, 0.3349], ["H", 0.1667, 0.1667, 0.3349], ["H", 0.3333, 0.5, 0.3349], ["H", 0.5, 0.8333, 0.3349], ["H", 0.6667, 0.6667, 0.3349], ["H", 0.6667, 0.1667, 0.3349], ["H", 0.8333, 0.5, 0.3349], ["H", 0.0, 0.8333, 0.3349], ["H", 1.0, 0.3333, 0.3349], ["Ga", 0.9998, 0.5115, 0.9983], ["Ga", 0.1704, 0.8345, 0.9998], ["Ga", 0.0026, 0.0016, 0.9984], ["Ga", 0.1631, 0.3333, 0.9987], ["Ga", 0.3349, 0.6679, 0.999], ["Ga", 0.3347, 0.1723, 0.0011], ["Ga", 0.5017, 0.5038, 0.0007], ["Ga", 0.6703, 0.8378, 0.9998], ["Ga", 0.4981, 0.0014, 0.9988], ["Ga", 0.6635, 0.333, 0.0012], ["Ga", 0.8333, 0.6651, 0.0077], ["Ga", 0.8339, 0.17, 0.9983], ["N", 0.1693, 0.6691, 0.0133], ["N", 0.334, 0.0036, 0.0135], ["N", 0.1648, 0.1685, 0.0134], ["N", 0.3315, 0.4996, 0.013], ["N", 0.5011, 0.8347, 0.013], ["N", 0.5004, 0.3376, 0.0145], ["N", 0.6687, 0.6709, 0.0142], ["N", 0.8387, 0.0059, 0.0128], ["N", 0.6666, 0.1663, 0.013], ["N", 0.8307, 0.4981, 0.0152], ["N", 0.0016, 0.8343, 0.0132], ["N", 0.9983, 0.3401, 0.0117], ["Ga", 0.1672, 0.6666, 0.0539], ["Ga", 0.3343, 0.0007, 0.054], ["Ga", 0.1664, 0.1674, 0.0539], ["Ga", 0.3322, 0.4997, 0.0538], ["Ga", 0.4996, 0.8335, 0.0537], ["Ga", 0.4999, 0.3338, 0.0547], ["Ga", 0.6652, 0.6673, 0.0552], ["Ga", 0.8346, 0.0015, 0.0536], ["Ga", 0.6667, 0.1657, 0.0538], ["Ga", 0.8332, 0.4979, 0.0555], ["Ga", 0.0024, 0.8358, 0.0547], ["Ga", 0.9997, 0.3342, 0.0531], ["N", 0.0, 0.5, 0.0677], ["N", 0.1667, 0.8333, 0.0677], ["N", 0.0, 0.0, 0.0677], ["N", 0.1667, 0.3333, 0.0677], ["N", 0.3333, 0.6667, 0.0677], ["N", 0.3333, 0.1667, 0.0677], ["N", 0.5, 0.5, 0.0677], ["N", 0.6667, 0.8333, 0.0677], ["N", 0.5, 0.0, 0.0677], ["N", 0.6667, 0.3333, 0.0677], ["N", 0.8333, 0.6667, 0.0677], ["N", 0.8333, 0.1667, 0.0677], ["Ga", 0.0, 0.5, 0.1087], ["Ga", 0.1667, 0.8333, 0.1087], ["Ga", 0.0, 0.0, 0.1087], ["Ga", 0.1667, 0.3333, 0.1087], ["Ga", 0.3333, 0.6667, 0.1087], ["Ga", 0.3333, 0.1667, 0.1087], ["Ga", 0.5, 0.5, 0.1087], ["Ga", 0.6667, 0.8333, 0.1087], ["Ga", 0.5, 0.0, 0.1087], ["Ga", 0.6667, 0.3333, 0.1087], ["Ga", 0.8333, 0.6667, 0.1087], ["Ga", 0.8333, 0.1667, 0.1087], ["N", 0.1667, 0.6667, 0.1221], ["N", 0.3333, 1.0, 0.1221], ["N", 0.1667, 0.1667, 0.1221], ["N", 0.3333, 0.5, 0.1221], ["N", 0.5, 0.8333, 0.1221], ["N", 0.5, 0.3333, 0.1221], ["N", 0.6667, 0.6667, 0.1221], ["N", 0.8333, 1.0, 0.1221], ["N", 0.6667, 0.1667, 0.1221], ["N", 0.8333, 0.5, 0.1221], ["N", 0.0, 0.8333, 0.1221], ["N", 1.0, 0.3333, 0.1221], ["Ga", 0.1667, 0.6667, 0.163], ["Ga", 0.3333, 1.0, 0.163], ["Ga", 0.1667, 0.1667, 0.163], ["Ga", 0.3333, 0.5, 0.163], ["Ga", 0.5, 0.8333, 0.163], ["Ga", 0.5, 0.3333, 0.163], ["Ga", 0.6667, 0.6667, 0.163], ["Ga", 0.8333, 1.0, 0.163], ["Ga", 0.6667, 0.1667, 0.163], ["Ga", 0.8333, 0.5, 0.163], ["Ga", 0.0, 0.8333, 0.163], ["Ga", 1.0, 0.3333, 0.163], ["N", 0.0, 0.5, 0.1764], ["N", 0.1667, 0.8333, 0.1764], ["N", 0.0, 0.0, 0.1764], ["N", 0.1667, 0.3333, 0.1764], ["N", 0.3333, 0.6667, 0.1764], ["N", 0.3333, 0.1667, 0.1764], ["N", 0.5, 0.5, 0.1764], ["N", 0.6667, 0.8333, 0.1764], ["N", 0.5, 0.0, 0.1764], ["N", 0.6667, 0.3333, 0.1764], ["N", 0.8333, 0.6667, 0.1764], ["N", 0.8333, 0.1667, 0.1764], ["Ga", 0.0, 0.5, 0.2174], ["Ga", 0.1667, 0.8333, 0.2174], ["Ga", 0.0, 0.0, 0.2174], ["Ga", 0.1667, 0.3333, 0.2174], ["Ga", 0.3333, 0.6667, 0.2174], ["Ga", 0.3333, 0.1667, 0.2174], ["Ga", 0.5, 0.5, 0.2174], ["Ga", 0.6667, 0.8333, 0.2174], ["Ga", 0.5, 0.0, 0.2174], ["Ga", 0.6667, 0.3333, 0.2174], ["Ga", 0.8333, 0.6667, 0.2174], ["Ga", 0.8333, 0.1667, 0.2174], ["N", 0.1667, 0.6667, 0.2308], ["N", 0.3333, 1.0, 0.2308], ["N", 0.1667, 0.1667, 0.2308], ["N", 0.3333, 0.5, 0.2308], ["N", 0.5, 0.8333, 0.2308], ["N", 0.5, 0.3333, 0.2308], ["N", 0.6667, 0.6667, 0.2308], ["N", 0.8333, 1.0, 0.2308], ["N", 0.6667, 0.1667, 0.2308], ["N", 0.8333, 0.5, 0.2308], ["N", 0.0, 0.8333, 0.2308], ["N", 1.0, 0.3333, 0.2308], ["H", 0.3333, 1.0, 0.2521], ["H", 0.1667, 0.1667, 0.2521], ["H", 0.3333, 0.5, 0.2521], ["H", 0.5, 0.8333, 0.2521], ["H", 0.6667, 0.6667, 0.2521], ["H", 0.6667, 0.1667, 0.2521], ["H", 0.8333, 0.5, 0.2521], ["H", 0.0, 0.8333, 0.2521], ["H", 1.0, 0.3333, 0.2521], ["Zn", 0.1093, 0.6799, 0.7759], ["La", 0.8333, 0.374, 0.9337], ["Zn", 0.0122, 0.4479, 0.8813], ["O", 0.4987, 0.7863, 0.6913], ["La", 0.9786, 0.7543, 0.9287], ["O", 0.1525, 0.3284, 0.9598], ["O", 0.3435, 0.1911, 0.963], ["La", 0.4006, 0.1016, 0.8769], ["O", 0.1633, 0.341, 0.6252], ["O", 0.9989, 0.9882, 0.6252], ["O", 0.1297, 0.1408, 0.7336], ["O", 0.2496, 0.8487, 0.6828], ["La", 0.8127, 0.6171, 0.7666], ["O", 0.2291, 0.7981, 0.7468], ["Zn", 0.6619, 0.9976, 0.9463], ["O", 0.9995, 0.4796, 0.6251], ["O", 0.5111, 0.5246, 0.9629], ["La", 0.0526, 0.4378, 0.816], ["Zn", 0.9498, 0.0878, 0.7159], ["O", 0.0278, 0.0213, 0.8108], ["O", 0.8317, 0.1702, 0.9586], ["O", 0.5791, 0.6461, 0.8673], ["La", 0.7911, 0.9945, 0.7997], ["Zn", 0.7443, 0.2405, 0.8711], ["O", 0.6541, 0.1319, 0.7892], ["O", 0.7123, 0.6143, 0.722], ["Zn", 0.1449, 0.1705, 0.6399], ["La", 0.501, 0.3838, 0.7338], ["O", 0.5116, 0.4887, 0.6264], ["O", 0.4607, 0.7464, 0.7533], ["O", 0.5424, 0.8316, 0.8106], ["La", 0.6296, 0.7135, 0.9222], ["Zn", 0.8356, 0.4988, 0.6356], ["O", 0.8901, 0.8942, 0.9061], ["O", 0.2742, 0.4211, 0.8118], ["O", 0.8342, 0.6627, 0.6247], ["Zn", 0.1883, 0.5197, 0.6391], ["O", 0.9588, 0.2729, 0.7156], ["O", 0.79, 0.9425, 0.7338], ["O", 0.3316, 0.1093, 0.7777], ["O", 0.4872, 0.9878, 0.6252], ["La", 0.0071, 0.1493, 0.9283], ["O", 0.331, 0.6591, 0.9604], ["O", 0.9707, 0.2363, 0.7857], ["O", 0.9021, 0.264, 0.8974], ["O", 0.8093, 0.0036, 0.8461], ["O", 0.9056, 0.5452, 0.6738], ["La", 0.2154, 0.3385, 0.7039], ["La", 0.3386, 0.8228, 0.9291], ["O", 0.8195, 0.1338, 0.6281], ["La", 0.5348, 0.236, 0.8111], ["O", 0.9381, 0.7524, 0.8508], ["O", 0.3243, 0.4271, 0.7481], ["La", 0.4354, 0.9122, 0.7786], ["La", 0.0095, 0.8041, 0.6585], ["Zn", 0.6497, 0.1354, 0.6395], ["O", 0.8654, 0.4182, 0.8488], ["O", 0.6755, 0.2218, 0.6748], ["Zn", 0.864, 0.006, 0.6496], ["La", 0.5741, 0.877, 0.8609], ["O", 0.0289, 0.6144, 0.8994], ["La", 0.2874, 0.6991, 0.7108], ["La", 0.4895, 0.3006, 0.6556], ["O", 0.7036, 0.3602, 0.7277], ["La", 0.1591, 0.7436, 0.8548], ["O", 0.5524, 0.0291, 0.7348], ["La", 0.7267, 0.537, 0.8676], ["La", 0.5056, 0.3531, 0.9333], ["O", 0.3605, 0.8587, 0.8781], ["La", 0.2135, 0.9812, 0.725], ["Zn", 0.3279, 0.8499, 0.6462], ["O", 0.0257, 0.9953, 0.9601], ["O", 0.1795, 0.8453, 0.9616], ["Zn", 0.8071, 0.8088, 0.7091], ["O", 0.3096, 0.1643, 0.6268], ["O", 0.7771, 0.8309, 0.6684], ["O", 0.7403, 0.5746, 0.9161], ["O", 0.4951, 0.9928, 0.9605], ["O", 0.1655, 0.8189, 0.6247], ["O", 0.0289, 0.1502, 0.6738], ["La", 0.003, 0.9983, 0.8647], ["O", 0.5872, 0.4414, 0.7808], ["O", 0.2068, 0.9501, 0.9093], ["Zn", 0.5989, 0.8831, 0.7252], ["O", 0.6935, 0.8503, 0.9623], ["O", 0.2089, 0.6822, 0.8086], ["O", 0.0305, 0.8011, 0.7841], ["O", 0.4036, 0.4912, 0.9119], ["O", 0.1764, 0.5183, 0.8593], ["O", 0.9393, 0.4933, 0.7745], ["Zn", 0.7902, 0.515, 0.703], ["La", 0.5442, 0.6635, 0.659], ["O", 0.1745, 0.2025, 0.8861], ["O", 0.171, 0.4959, 0.6795], ["Zn", 0.3204, 0.4899, 0.9472], ["O", 0.2683, 0.9932, 0.8374], ["O", 0.9693, 0.5554, 0.9629], ["O", 0.6753, 0.323, 0.6238], ["O", 0.4528, 0.4531, 0.6855], ["O", 0.6322, 0.2884, 0.8999], ["O", 0.6597, 0.3407, 0.9634], ["Zn", 0.9125, 0.8075, 0.8148], ["La", 0.338, 0.4329, 0.8655], ["O", 0.7409, 0.745, 0.7942], ["Zn", 0.1792, 0.9727, 0.8021], ["La", 0.1791, 0.232, 0.7806], ["La", 0.925, 0.3236, 0.6702], ["O", 0.4967, 0.3383, 0.8504], ["O", 0.5832, 0.1083, 0.8505], ["Zn", 0.2122, 0.0254, 0.9464], ["Zn", 0.5642, 0.1519, 0.7073], ["La", 0.8152, 0.2619, 0.7536], ["O", 0.3564, 0.6834, 0.6272], ["La", 0.4787, 0.612, 0.7897], ["O", 0.5816, 0.8949, 0.9113], ["O", 0.9998, 0.853, 0.706], ["O", 0.4043, 0.1855, 0.7024]]}, "definitions": "The barrier for holes is the channel's valence edge less the insulator's, and that for electrons is the insulator's conduction edge less the channel's. By our own rule, the glass's valence edge passes over one filled level for every 20 anions, which in oxides usually puts it 0.2 to 0.7 eV under the highest, and with nitrogen can put it further. Its conduction edge passes over up to as many empty levels that are spread over fewer than ten atoms.", "notes_on_the_results": {"known_limit": "Against 12 measured cases on GaN and SiC, ten of this method's conduction edges were within about 0.8 eV, as often high as low. MgO's was about 3 eV too low, and that of an oxide of Al and Ti 1.5 eV too high. So a change in the barrier for electrons between insulators was no better than predicting none. "}, "run_times": ["r²SCAN and HSE06 on the channel's crystal (4 atoms): 11 s on 16 vCPUs (Intel Xeon).", "melt, quench and vibrations of the glass with PET-MAD, 6 runs (108 atoms): 960 to 1,277 s each on 4 vCPUs (Intel Xeon).", "r²SCAN relaxation of the glass in the DFT code, 6 runs (108 atoms): 142 to 634 s each on 16 vCPUs (AMD EPYC).", "levels of the glass in the DFT code, once with HSE06 and twice with dielectric-dependent PBE0, 6 runs (108 atoms): 348 to 656 s each on 16 vCPUs (AMD EPYC, Intel Xeon).", "melt and quench of the insulator on the channel with PET-MAD, 10 runs (285 atoms): 551 to 1,093 s each on 16 vCPUs (Intel Xeon).", "r²SCAN relaxation of the stack in the DFT code, 10 runs (375 atoms): 330 to 702 s each on 16 vCPUs (AMD EPYC, Intel Xeon)."]}